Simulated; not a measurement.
{"formula": "Y2Co12P7", "space_group": "P-6", "property": "magnetic moments under pressure", "method": {"name": "r²SCAN, from cells of slightly less and more volume with the shape and atoms relaxed, at 0 K", "program": "dft", "known_error": "In our tests of r²SCAN on three strongly magnetic metals, the net moment's fall with pressure was within 12% of the measured one in two of them, but three times too small in YFe₂, and in 29 crystals whose d ln m/d ln V was 1 or more, another meta-GGA found no magnetic order in half, and typically differed by a factor of two in the rest."}, "notes": ["The remaining notes are on the crystal's structure and ground state.", "r²SCAN can give a metal moments that are too large, or that the real one lacks, and can choose the wrong order."], "caution": "Some of these results are doubtful; see the notes after them.", "structure": {"cell": {"a": 8.904, "c": 3.633}, "sites": [["Y", "1a", 0, 0, 0], ["Y", "1d", "1/3", "2/3", 0.5], ["Co", "3j", 0.0943, 0.393, 0], ["Co", "3j", 0.3933, 0.2144, 0], ["Co", "3k", 0.05, 0.7652, 0.5], ["Co", "3k", 0.5474, 0.1214, 0.5], ["P", "1e", "2/3", "1/3", 0], ["P", "3j", 0.0779, 0.6346, 0], ["P", "3k", 0.2632, 0.0421, 0.5]], "relaxed_in": "r²SCAN", "starting_structure": "a calculated one from the Materials Cloud three-dimensional crystals database, as copied in the data set Massive Atomic Diversity"}, "values": {"log_moment_slope_with_log_volume": 0.95, "hydrostatic_bulk_modulus_GPa": 201}, "ground_state": {"method": "r²SCAN", "program": "dft", "energy_above_hull_meV_per_atom": 0, "magnetic_order": "ferromagnetic"}, "notes_on_the_results": {"notes": ["With 2% less and more volume (steps of 0.02 in ln V), and the shape and atoms relaxed, in the same magnetic order, the pressure changes by +4.22 and −3.82 GPa, which is a bulk modulus of 201 GPa. Each 1% of volume changes a by 0.30% and c by 0.39%.", "The integral of the spin density's size, which is 0.54 μB per atom, changes by −1.92% when squeezed and by +1.87% when stretched, so d ln m/d ln V is 0.95. The net moment changes by −0.110 and +0.105 μB per formula unit.", "Its elastic constants didn't settle whether the structure is mechanically stable, and these results are for it with its symmetry kept."]}, "run_times": {"this_property": ["r²SCAN relaxation in a fixed cell, 5 runs (21 atoms, 504 k-points, spin-polarised): from 1.8 min (2 steps) to 3.8 min (4 steps) on 16 vCPUs (AMD EPYC), summing to 13 min."]}}